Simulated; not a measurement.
{"formula": "Ca6SbO8", "space_group": "Fm-3m", "property": "orbital make-up of the electronic states", "method": {"name": "r²SCAN, with Löwdin's projections of the states", "program": "our DFT code", "known_error": "In our tests on 61 crystals, our DFT code and VASP agreed within 0.05 eV on a centre and 1 point on a share nine times in ten, but another choice of orbitals often changes a share by 10 to 60% of itself, and typically moves a centre by 0.1 eV, or by 0.3 for an early metal's d and 0.7 for a metal's p."}, "notes": ["Our DFT code projects the states on free atoms' orbitals, made orthogonal by Löwdin's method, and our own script averages over energy, so counts and shares are approximate.", "A shell's centre is the mean energy of the middle 80% of its filled states, over all its element's atoms, and its marks are the means around their 10% and 90% points. Its count includes its share of the bonds, so a formally empty shell has one too.", "What a shell has below the lowest energy that is counted, as in the 2s bands of N, O and F, is left out, so its count can be short.", "Energies are from the Fermi level, and states are counted down to −12 eV, or −17 for Sb 5s. A shell may have gaps between its marks, so its centre is a mean and needn't be a level. Weight in a distant band can pull a mark far out, and the centre too.", "Densities of states are of both spins, and are converged to about 5%, except beside narrow peaks and in dips. Those at the Fermi level are averaged over about 0.1 eV, so beside a steep edge they take in its tail.", "The rest of the states lies in shells that aren't named, such as most elements' outer s, or in no orbital, as between the atoms. Most metals' empty p shells aren't projected on, so their neighbours' counts and shares take in part of that weight.", "The empty d shell of Ca is projected on for the shares, and not for the counts.", "The d shell of Ca is wide enough to take in part of the neighbours' states, so its weight at the Fermi level can be too high.", "These states are calculated without spin–orbit coupling, which would split Sb 5p."], "caution": "The crystal's structure or ground state is in some doubt; see the notes after the results.", "values": {"filled_shells": {"Sb 5s": {"electrons_per_atom": 1.2, "centre_eV": -9.17, "lower_mark_eV": -10.7, "upper_mark_eV": -0.2}, "Sb 5p": {"electrons_per_atom": 1.3, "centre_eV": -7.06, "lower_mark_eV": -7.2, "upper_mark_eV": -7.0}, "O 2p": {"electrons_per_atom": 5.3, "centre_eV": -5.02, "lower_mark_eV": -6.7, "upper_mark_eV": -4.3}}, "states_at_the_fermi_level_per_eV_per_atom": 0.16, "mean_states_per_eV_per_atom_in_ranges_from_the_fermi_level": {"−1.5 to 0 eV": 0.044, "−0.3 to 0 eV": 0.12, "0 to 0.3 eV": 0.2, "0 to 1.5 eV": 0.063}, "shares_at_the_fermi_level_percent": {"O 2p": 41, "Sb 5s": 33, "Ca 3d": 12, "the rest": 13}, "states_at_the_fermi_level_per_eV_per_atom_of_its_element": {"Ca 3d": 0.049, "Sb 5s": 0.82, "Sb 5p": 0.004, "O 2p": 0.13}}, "structure": {"cell": {"a": 9.575}, "sites": [["Ca", "24d", 0, 0.25, 0.25], ["Sb", "4a", 0, 0, 0], ["O", "8c", 0.25, 0.25, 0.25], ["O", "24e", 0.223, 0, 0]], "relaxed_in": "r²SCAN", "starting_structure": "a calculated one from the Alexandria database"}, "ground_state": {"method": "r²SCAN", "program": "our DFT code", "energy_above_hull_meV_per_atom": 83, "magnetic_order": "none"}, "notes_on_the_results": {"notes": ["Within 1.5 eV of the Fermi level the density of states, per eV and atom and averaged over about 0.1 eV, is highest (0.20) at +0.20 eV. It stays above half of that from −0.18 to +0.33 eV. Unaveraged, it is under 0.002, as in a gap or a very light band, from about +0.37 to +1.17 eV.", "The remaining notes are on the crystal's structure and ground state.", "The ground state's Fermi level lies about 1.2 eV above a gap of about 2.7 eV, with 1 electron between them for every 15 atoms, and about 0.3 eV below a gap of about 0.9 eV, with 1 hole between them for every 15 atoms.", "By the formula's charges, its Sb has a partly filled s shell, so in the real crystal those ions may split into two valences and open a gap. In our tests BaBiO₃, SrBiO₃ and BiO₂ were metals with one Bi site, but had gaps in lower forms with two."]}, "run_times": {"this_property": ["Our DFT code, r²SCAN single point with density of states, 2 runs (15 atoms, 7×7×7 k-mesh, 12×12×12 k-mesh for the density of states): 11 to 13 s each on 16 vCPUs (AMD EPYC).", "Of these, the runs added for the analysis of the shells (methods run: r²SCAN) used 2.9 vCPU-minutes.", "Of these, the runs added for the analysis of the Fermi level (methods run: r²SCAN) used 3.5 vCPU-minutes.", "A calculation may also rest on runs that weren't added for it."]}}